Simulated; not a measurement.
{"formula": "CaAl2O4", "space_group": "P2_1/m", "property": "point defect", "of": {"defect": "Li on Ca's site"}, "method": {"name": "r²SCAN supercell at one k-point, searched from several starting structures in PBEsol, corrected for its size, and set against HSE06's band edges", "program": "VASP 6.6.1, with our DFT code for the band edges and the permittivity, and pydefect 0.10.1 for the correction", "known_error": "Twenty-four acceptors' levels were 0.26 eV from measured ones on average, and mostly too deep, and localised holes were up to 0.8 eV too deep; formation energies were 0.5 eV off for Schottky and Frenkel pairs, nearly all in halides, and a like calculation of neutral oxygen vacancies was 0.8 eV off."}, "notes": ["Charges from +1 to −1 were calculated, in a supercell of 112 atoms whose images lie 11.0 Å apart. There, at one mean-value k-point, away from Γ, VASP relaxed seven defect structures with PBEsol, and then, with r²SCAN, the best at each charge that the defect held. A relaxation stops, often at its first step in the second functional, once it is predicted to gain under 4 meV more in the first or 8 meV in the second, and that gain is counted. One that runs out of steps may have up to 50 meV left. The size correction (after Kumagai and Oba) uses a static permittivity of 8.9 to 10.4 by axis.", "The remaining notes are on the crystal's structure and ground state.", "The gap in r²SCAN is typically 20 to 30% too narrow, by our tests."], "caution": "Some of these results are doubtful; see the notes after them.", "values": {"host_band_gap_eV": 6.88, "stable_charges": [0, -1], "further_charges_may_be_stable": true, "transition_levels": [{"charges": "0/-1", "above_valence_band_eV": 1.33, "below_conduction_band_eV": 5.55, "kind": "hole localised at the defect"}], "formation_energy_with_fermi_level_at_valence_band_top_eV": {"+1": 3.09, "0": 2.11, "-1": 3.44}, "formation_energy_with_fermi_level_in_mid_gap_eV": 0.0, "growth_for_these_energies": {"favours_the_defect": "most", "chemical_potentials_from_elements_at_0_K_eV": {"Li": -2.97, "Ca": -5.48}, "in_equilibrium_with": ["O₂ gas at 1000 K and 1 bar", "solid LiAl₅O₈ from the Materials Project", "solid LiAlO₂ from the Materials Project"]}, "unpaired_electrons": {"0": 1, "-1": 0}, "capture_of_a_carrier": {"charge_before": 0, "captures": "electron", "zero_phonon_line_eV": 5.55, "relaxation_energy_eV": 1.27, "mean_phonon_energy_meV": 72, "huang_rhys_factor": 17.5, "classical_barrier_to_nonradiative_capture_eV": 3.62, "emission_peak_if_radiative_eV": 4.28, "emission_width_at_300_K_eV": 0.76}}, "structure": {"cell": {"a": 5.559, "b": 3.762, "c": 7.052, "beta": 101.4}, "sites": [["Ca", "2e", 0.2312, 0.25, 0.4282], ["Al", "2e", 0.3464, 0.25, 0.8712], ["Al", "2e", 0.8442, 0.25, 0.8877], ["O", "2e", 0.0424, 0.25, 0.6969], ["O", "2e", 0.1433, 0.25, 0.0746], ["O", "2e", 0.5568, 0.25, 0.6934], ["O", "2e", 0.6421, 0.25, 0.0715]], "relaxed_in": "r²SCAN", "starting_structure": "a calculated one from the Materials Project"}, "ground_state": {"method": "r²SCAN", "program": "our DFT code", "energy_above_hull_meV_per_atom": 0, "magnetic_order": "none"}, "notes_on_the_results": {"notes": ["Aligned by the mean electrostatic potential, HSE06's valence-band top lies 0.81 eV below r²SCAN's, and its conduction-band bottom 0.36 eV above r²SCAN's, whose gap is 5.71 eV with the supercell's settings. Unless it is said below, a deep level stays put while those edges move, so its depth changes by that edge's shift.", "At the level (0/−1) the hole is localised on a single O (one with 2 Al and 2 Ca neighbours). Its energy is taken from the orbital that it empties, in the distorted cell with that orbital filled, since r²SCAN would spread it out, and moves with the valence-band top from r²SCAN to HSE06. It isn't known whether the defect can turn positive, since no starting structure put a second hole into the first one's distortion.", "At a charge of −1, it has 7 O at 2.25 to 2.61 Å, where Ca had 7 O at 2.33 to 2.47 Å. At a charge of 0 the defect has the localised hole. 80% of its orbital is on one O, with 8% on another O nearby. The first O's 2 bonds to Al, of 1.86 Å, lengthen by between 0.05 and 0.09 Å, and its 2 bonds to Ca, of 2.29 to 2.43 Å, lengthen by between 0.08 and 0.13 Å. Farther out, one Li at 2.53 Å moves most, by 0.47 Å outwards.", "At a charge of 0 the defect can capture an electron from the conduction-band bottom, which frees 5.55 eV. The atoms then move, by 2.0 amu^½ Å in mass-weighted distance, and give 1.27 eV to phonons, so the emission peaks at 4.28 eV. Of that relaxation, 0.40 eV is the correction for the cell's size, mostly for the ions' polarisation beyond it. The motion and its forces are only those within the cell. By the forces that set off that motion, the phonons' mean energy is 72 meV, and so the Huang–Rhys factor is 18. That makes the band 0.71 eV wide at half its height in the cold, and 0.76 eV at 300 K. The two states' parabolas cross 3.6 eV up, which is the classical barrier to capture without light. Any error in HSE06's gap passes into these energies. Stiff modes rule the phonons' mean energy, so the Huang–Rhys factor is a lower bound. The electron is taken from its band's edge, though by this method it first traps itself in this crystal, by 0.47 eV, which would lower the zero-phonon line by as much. In our tests in GaN, this method's emission peaks were 0.15 to 0.9 eV too low.", "By this method a hole also traps itself in the perfect crystal, by 0.69 eV, so no more than the rest of its depth binds it to the defect.", "O₂ is taken as no richer than at 1000 K and 1 bar, and all else is at 0 K. With the Fermi level less than 3.44 eV below the conduction-band bottom its energy is below zero, so it would form until it had pushed the Fermi level back.", "Only the nearest neighbours are listed, so longer bonds may be left out. HSE06 often makes so wide a gap too narrow, by a few tenths of an eV or, in the widest, by over 2 eV, so levels may lie further from one edge or both than is given, and one just inside the true gap may be missed. The edges' error also passes into the formation energies of charged states, and of those with a shallow or localised carrier."]}, "run_times": {"this_property": ["Our DFT code, r²SCAN single point (14 atoms, 60 k-points): 4 s on 4 vCPUs (AMD EPYC).", "Our DFT code, HSE06 single point with band energies (14 atoms, 36 k-points, bands at 4 k-points): 27 s on 16 vCPUs (AMD EPYC).", "Our DFT code, r²SCAN single point with band energies (14 atoms, 128 k-points, bands at 4 k-points): 10 s on 4 vCPUs (AMD EPYC).", "Our DFT code, r²SCAN DFPT Γ-point phonons, permittivity and Born charges with their ground state (14 atoms, 60 k-points, further k-points of its own for the field's response): 17 s on 16 vCPUs (AMD EPYC).", "pydefect, finite-size charge corrections, 14 runs: 2 to 3 s each on 4 vCPUs (AMD EPYC), summing to 33 s.", "Its runs, timed or not, include those on the perfect crystal, and any on an element, but not those behind its hull of competing phases."]}}